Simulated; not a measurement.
{"formula": "Ca2PdGe", "space_group": "Amm2", "property": "electric field gradients and quadrupole couplings", "method": {"name": "r²SCAN", "program": "our DFT code", "known_error": "In our tests on 74 crystals, 83 quadrupole couplings of various elements lay typically 10% from the measured ones, and within 25% four times in five, though small ones can be far off."}, "notes": ["The gradients are for atoms at rest. Vzz is the tensor's principal value of largest size. A coupling is the size of eQVzz/h, for the isotope's tabulated quadrupole moment Q (Stone, IAEA, INDC(NDS)-0833, 2021). A site's number counts its element's sites in the structure's order.", "The gradient at Pd is what is left of large parts that cancel. In our repeats of gradients over 0.3 × 10²¹ V/m² that passed our other checks, our DFT code's and VASP's sizes differed by over a quarter at 3 of 36 sites of Pd and 12 of 55 of Pt."], "caution": "Some of these results are doubtful; see the notes after them.", "values": {"sites": {"Ca1": {"Vzz_1e21_V_per_m2": -0.81, "asymmetry": 0.67, "Vzz_axis": "along b", "isotope": "43Ca", "quadrupole_coupling_size_MHz": 0.799, "highest_NQR_line_MHz": 0.163}, "Ca2": {"Vzz_1e21_V_per_m2": 2.07, "asymmetry": 0.49, "Vzz_axis": "along a", "isotope": "43Ca", "quadrupole_coupling_size_MHz": 2.04, "highest_NQR_line_MHz": 0.426}, "Pd": {"Vzz_1e21_V_per_m2": -15.4, "asymmetry": 0.02, "isotope": "105Pd", "quadrupole_coupling_size_MHz": 245, "highest_NQR_line_MHz": 73.6}, "Ge": {"Vzz_1e21_V_per_m2": 2.76, "asymmetry": 0.14, "isotope": "73Ge", "quadrupole_coupling_size_MHz": 13.1, "highest_NQR_line_MHz": 2.18}}}, "structure": {"cell": {"a": 4.481, "b": 4.489, "c": 10}, "sites": [["Ca", "2a", 0, 0, 0], ["Ca", "2b", 0.5, 0, 0.2882], ["Pd", "2a", 0, 0, 0.6982], ["Ge", "2b", 0.5, 0, 0.5923]], "relaxed_in": "r²SCAN", "starting_structure": "a guess, made by putting other elements into a known structure and scaling its cell"}, "ground_state": {"method": "r²SCAN", "program": "our DFT code", "energy_above_hull_meV_per_atom": 79, "magnetic_order": "none"}, "notes_on_the_results": {"notes": ["At Pd and Ge, a coarser mesh of k-points may change the gradient by up to a quarter, or by 0.04 × 10²¹ V/m² where it is small."]}, "run_times": {"this_property": ["Our DFT code, r²SCAN single point with electric field gradients, 2 runs (4 atoms): 18 s (3,888 k-points) and 58 s (9,750 k-points) on 16 vCPUs (Intel Xeon)."]}}